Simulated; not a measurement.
{"formula": "Ac2SnBr8", "space_group": "C2/m", "property": "refractive index and optical absorption", "method": {"name": "r²SCAN+rVV10 by independent particles, moved to HSE06's gap, without excitons, local fields, phonons or spin–orbit coupling", "program": "dft", "known_error": "In our tests on 54 crystals with direct gaps over 1.2 eV, it missed the refractive index measured below the gap by 3% on average, while Abbe numbers were about a quarter too high, and absorption near the edge was often only half the measured."}, "notes": ["Local fields would lower the index and the absorption most for light polarised perpendicular to its layers. In our tests on four layered semiconductors, that index less the one within the layers was 0.2 to 0.6 too high, so a large birefringence may be half the real one, and a small one many times too small or of the wrong sign.", "The onsets share the error of HSE06's gap. In our tests on 31 oxides and halides of Zn, Cd, Ga, In, Ge, Sn or Sb, HSE06's gap was nearly always narrower than the measured one, by 0.55 eV on average.", "Coordinates of k are in the reciprocal axes of the conventional cell.", "The remaining notes are on the crystal's structure and ground state.", "The gap of a halide in r²SCAN+rVV10 is typically 25 to 35% too narrow, by our tests."], "caution": "Some of these results are doubtful; see the notes after them.", "structure": {"cell": {"a": 21.587, "b": 4.45, "c": 7.764, "beta": 89.84}, "sites": [["Ac", "4i", 0.3396, 0, 0.6761], ["Sn", "2a", 0, 0, 0], ["Br", "4i", 0.105, 0, 0.5412], ["Br", "4i", 0.139, 0, 0.0309], ["Br", "4i", 0.2667, 0, 0.3105], ["Br", "4i", 0.4847, 0, 0.7496]], "relaxed_in": "r²SCAN+rVV10", "starting_structure": "a calculated one from the Alexandria database"}, "values": {"refractive_index_at_long_wavelengths": 2.06, "electronic_permittivity": 4.22, "refractive_index_at_589_nm": 2.13, "refractive_index_at_589_nm_by_polarisation": {"at 38° from c": 2.04, "at 38° from a": 2.17, "along b": 2.18}, "birefringence_at_long_wavelengths": 0.122, "birefringence_at_589_nm": 0.136, "abbe_number": 19, "onset_of_direct_absorption_at_1_per_μm_eV": 3.64, "onset_above_band_gap_eV": 0.27, "onset_of_direct_absorption_at_10_per_μm_eV": 4.12, "direct_absorption_at_589_nm_per_μm": 0, "efficiency_of_an_ideal_solar_cell_0.5_μm_thick_by_direct_absorption_percent": 0.7}, "ground_state": {"method": "r²SCAN+rVV10", "program": "dft", "energy_above_hull_meV_per_atom": 60, "magnetic_order": "none"}, "notes_on_the_results": {"notes": ["Every transition is moved up by 0.54 eV, which makes the least direct gap 3.62 eV, as in HSE06. The band gap in HSE06 is 3.36 eV, and without phonons nothing is absorbed between the two.", "The transition across r²SCAN+rVV10's least direct gap, at the zone-boundary point k = (1, 0, 0), is weak: its Kane energy 2|p|²/m is 0.49 eV, as a mean over polarisations. The first transition at that point whose mean Kane energy is 1 eV or more lies 1.24 eV higher.", "Some polarisation reaches 1 per μm at 3.62 eV, and at 4.38 eV all of them do, a spread of 0.77 eV. The first polarisation lies nearly perpendicular to the ab plane and the last along b, 90° apart.", "Up to 11 eV, the mean ε₂, smoothed by 0.1 eV, has peaks of 1.2 at 4.2 eV, 4.7 at 4.9 eV, 4.6 at 5.8 eV and 6.2 at 8.2 eV.", "Spin–orbit coupling, which is left out, narrows the least direct gap by 0.09 eV, and may move the onsets by as much."]}, "run_times": {"this_property": ["HSE06 single point with band energies (11 atoms, 30 k-points, bands at 5 k-points): 27 s on 32 vCPUs (Intel Xeon).", "r²SCAN+rVV10 single point with independent-particle optics, 2 runs (11 atoms, 60 k-points): 70 s (1 k-point for the optics, 51 empty bands) and 18 min (89 empty bands, k·p interpolation between the k-points) on 4 vCPUs (Intel Xeon).", "Together these used 92 vCPU-minutes."]}}